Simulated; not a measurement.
{"material": "amorphous As₂₁S₇₉", "nominal_atomic_percent": {"As": 21.0, "S": 79.0}, "how_its_cells_were_made": "A learned potential (a NEP) cooled 6 melts of about 100 atoms (starting temperature 1200 K) at 0.7 K/ps, under 0.3 GPa, and another, PET-MAD, annealed them. VASP, in r²SCAN+rVV10 without spin, then relaxed each glass's atoms and volume at 0 K. The melts were cooled under a load, which was chosen to bring six trial glasses near their measured densities. So fast a quench leaves more disorder than a real glass has, and the composition may really crystallise or unmix.", "cell": "Number 1 of 6. One cell's values scatter about the glass's.", "atoms_in_the_cell": {"As": 22, "S": 82}, "structure": {"method": "A learned potential's quench, last relaxed in r²SCAN+rVV10 by our DFT code.", "cubic_cell_side_angstrom": 14.066, "positions_angstrom": {"As": [[7.78, 4.4, 13.91], [3.3, 2.31, 12.02], [12.9, 14.05, 6.43], [11.66, 6.66, 3.54], [4.61, 10.19, 7.4], [9.76, 1.04, 7.48], [4.04, 2.21, 4.91], [9.31, 7.2, 5.47], [9.65, 6.78, 8.75], [3.39, 9.27, 2.92], [5.55, 3.09, 1.61], [0.31, 9.88, 2.58], [10.17, 12.3, 12.13], [13.74, 11.56, 13.59], [0.26, 5.77, 5.28], [5.28, 12.39, 1.51], [1.06, 13.54, 10.91], [5.54, 7.17, 7.06], [7.11, 9.58, 5.1], [7.47, 13.77, 13.69], [5.43, 13.39, 8.09], [3.64, 5.01, 5.86]], "S": [[12.94, 10.62, 11.67], [7.36, 9.58, 2.81], [3.49, 3.0, 6.96], [8.85, 1.37, 10.71], [3.53, 8.24, 6.94], [10.15, 13.61, 4.43], [9.05, 7.25, 0.56], [12.95, 4.79, 3.78], [9.38, 3.27, 1.11], [11.0, 10.17, 12.22], [12.76, 13.63, 13.55], [6.8, 12.93, 9.87], [6.21, 7.48, 4.86], [8.8, 12.27, 5.36], [0.89, 0.15, 7.44], [10.64, 6.78, 13.19], [7.26, 13.37, 1.91], [2.89, 3.68, 10.22], [10.95, 3.54, 13.9], [9.0, 10.72, 2.32], [9.53, 5.83, 3.69], [12.65, 1.38, 3.17], [3.26, 7.26, 1.78], [13.55, 7.14, 8.99], [0.38, 7.81, 0.17], [1.29, 6.72, 1.69], [7.44, 4.79, 10.64], [6.27, 2.7, 13.55], [1.72, 12.5, 6.69], [6.46, 5.18, 1.5], [10.88, 13.05, 0.11], [8.0, 6.73, 10.32], [8.61, 5.69, 7.08], [13.19, 11.72, 3.32], [2.57, 8.9, 10.82], [12.98, 1.88, 5.13], [13.99, 4.43, 7.11], [2.94, 4.05, 13.45], [6.07, 7.44, 12.97], [5.69, 0.67, 5.33], [11.59, 7.34, 5.73], [1.16, 10.89, 7.86], [6.48, 9.05, 8.01], [0.86, 5.7, 8.43], [5.26, 4.13, 4.54], [10.72, 9.57, 2.59], [1.62, 12.23, 12.71], [1.62, 9.22, 4.34], [4.31, 5.13, 10.02], [9.25, 11.93, 7.31], [11.0, 5.1, 9.43], [11.69, 5.45, 0.22], [1.17, 13.83, 1.91], [3.86, 0.55, 9.17], [9.65, 2.59, 5.82], [9.02, 2.54, 9.03], [2.51, 13.48, 3.43], [13.65, 9.95, 6.98], [1.14, 1.6, 11.68], [2.04, 4.78, 4.27], [5.27, 10.9, 5.32], [6.49, 1.09, 7.18], [9.12, 1.28, 4.27], [3.3, 3.26, 1.22], [12.05, 10.32, 8.39], [0.54, 6.76, 12.5], [11.84, 10.38, 4.14], [10.25, 10.1, 7.52], [0.35, 1.63, 2.16], [12.36, 6.27, 10.43], [6.91, 0.67, 10.84], [4.31, 0.04, 2.68], [2.18, 10.6, 1.49], [2.4, 7.03, 11.67], [5.27, 13.24, 13.45], [8.11, 11.72, 12.82], [11.96, 1.16, 8.13], [6.05, 4.26, 9.23], [4.05, 9.82, 11.93], [5.71, 8.69, 11.39], [7.75, 8.5, 13.79], [3.22, 13.03, 10.36]]}}, "density": {"method": "The volume that VASP's r²SCAN+rVV10 gave after the learned potential's quench.", "known_error": "It was about 4% under the measured density in 32 chalcogenide glasses and films.", "g_per_cm3": 2.55}, "thermal_conductivity": {"method": "Calculated by the harmonic theory of Allen and Feldman, in r²SCAN+rVV10 without spin, by our plane-wave PAW DFT code. That relaxed the cell's atoms again at its volume, to 0.003 eV/Å, and found its force constants by perturbation theory, at 300 eV and Γ. They were interpolated to 4×4×4 wavevectors, with the long-ranged forces of the Born charges. A mode's diffusivity sums its couplings to the others by the heat flux, and we gave that sum's delta function a Gaussian's standard deviation of 0.58 meV, which is four spacings of the lower half of the modes. The modes have Bose–Einstein statistics, and the structure is frozen at every temperature. Anharmonicity, the long free paths of sound waves, any electrons' heat and a film's interfaces are left out.", "known_error": "It usually reads low, and it failed its check on changes. For about 35 chalcogenide glasses and films at room temperature, it gave a median of about 0.75 of the measured value, and 0.6 to 1.15 for eight in ten. Most bulk selenides read about 0.7, as did Ge₂Sb₂Te₅, the best-measured film, while one laboratory's films and two Te-rich glasses mostly read high. It followed the changes among bulk Ge–Ga–Se glasses, but among like tellurides it did worse than assuming none. Other temperatures are unchecked, and many such glasses soften or crystallise below 600 K.", "at_300_k_w_per_m_k": 0.161, "along_x_y_and_z_at_300_k_w_per_m_k": [0.206, 0.135, 0.143], "by_temperature_w_per_m_k": {"100 K": 0.14, "150 K": 0.151, "200 K": 0.156, "250 K": 0.159, "300 K": 0.161, "400 K": 0.163, "500 K": 0.164, "600 K": 0.165}}, "dielectric_response": {"method": "Perturbation theory in r²SCAN+rVV10 by our DFT code, on one shifted k-point, with the ions' part from the harmonic modes at Γ. One soft mode can dominate that part in a cell.", "known_error": "These weren't checked against measurements, and defect levels in a quenched cell's gap can inflate them. In 99 chalcogenide cells the electronic constant was a median 6% above that of a method in VASP, and the static one 9%.", "electronic_dielectric_constant": 5.26, "static_dielectric_constant": 6.44, "mean_born_charges_e": {"As": 1.76, "S": -0.47}}, "run_times": ["r²SCAN+rVV10 relaxation, perturbation theory with a field and Allen–Feldman sums in our DFT code (104 atoms): 619 s on 16 vCPUs (AMD EPYC)."]}